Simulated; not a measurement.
{"formula": "Ca2CdTeO6", "space_group": "P2_1/c", "property": "spin–orbit splittings at the band edges", "method": {"name": "r²SCAN with spin–orbit coupling", "program": "dft", "known_error": "In our tests on 11 semiconductors with no atom heavier than tellurium, r²SCAN's split-off energies were typically 5% under the measured ones (in Carrier and Wei, arXiv:cond-mat/0403409), while its gaps are usually too narrow, and its spin splittings have had only one test against measurement (Sakano et al., arXiv:1205.3005)."}, "notes": ["The bands, and so the gap, were made self-consistent with spin–orbit coupling, with no atom moved.", "The crystal has an inversion, which with time reversal keeps every level twofold, so no band's spins are split.", "The remaining notes are on the crystal's structure and ground state.", "The gap in r²SCAN is typically 20 to 30% too narrow, by our tests."], "values": {"r²SCAN_gap_without_the_coupling_eV": 2.79, "r²SCAN_gap_with_the_coupling_eV": 2.79, "valence_top_at": "Γ", "conduction_bottom_at": "Γ", "valence_spin_splitting_meV": 0, "valence_spin_splitting_coefficient_α_eV_Å": 0, "conduction_spin_splitting_meV": 0, "conduction_spin_splitting_coefficient_α_eV_Å": 0}, "measured": ["Measured: band gap 3.9 eV (powder, diffuse reflectance)."], "structure": {"cell": {"a": 5.541, "b": 5.798, "c": 9.644, "beta": 124.38}, "sites": [["Ca", "4e", 0.2279, 0.058, 0.7452], ["Cd", "2a", 0, 0, 0], ["Te", "2d", 0.5, 0, 0.5], ["O", "4e", 0.1656, 0.1772, 0.4503], ["O", "4e", 0.2608, 0.7247, 0.4296], ["O", "4e", 0.3885, 0.0547, 0.2733]], "relaxed_in": "r²SCAN", "starting_structure": "a calculated one from the Open Quantum Materials Database"}, "ground_state": {"method": "r²SCAN", "program": "dft", "energy_above_hull_meV_per_atom": 0, "magnetic_order": "none"}, "notes_on_the_results": {"notes": ["Without the coupling, neither edge is a threefold level that lies clear of the other bands, so no split-off energy is given."]}, "run_times": {"this_property": ["r²SCAN+SOC single point with band energies (20 atoms, 36 k-points, with a search for the band edges over many further k-points): 20 s on 16 vCPUs (AMD EPYC)."]}}